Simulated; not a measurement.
{"formula": "C16H20N2O2", "space_group": "P2_1", "property": "orbital make-up of the electronic states", "method": {"name": "r²SCAN+rVV10, with Löwdin's projections of the states", "program": "our DFT code", "known_error": "In our tests on 61 crystals, our DFT code and VASP agreed within 0.05 eV on a centre and 1 point on a share nine times in ten, but another choice of orbitals often changes a share by 10 to 60% of itself, and typically moves a centre by 0.1 eV, or by 0.3 for an early metal's d and 0.7 for a metal's p."}, "notes": ["Our DFT code projects the states on free atoms' orbitals, made orthogonal by Löwdin's method, and our own script averages over energy, so counts and shares are approximate.", "A shell's centre is the mean energy of the middle 80% of its filled states, over all its element's atoms, and its marks are the means around their 10% and 90% points. Its count includes its share of the bonds, so a formally empty shell has one too.", "Energies are from the valence-band top, and states are counted down to −12 eV. A shell may have gaps between its marks, so its centre is a mean and needn't be a level. Weight in a distant band can pull a mark far out, and the centre too.", "The shares of the highest filled and the lowest empty state are means over any states that are degenerate with them. Those within 0.3 eV can differ, since a flatter band nearby can outweigh that state.", "The rest of the states lies in shells that aren't named, such as most elements' outer s, or in no orbital, as between the atoms.", "The remaining notes are on the crystal's structure and ground state.", "In a crystal of molecules, the gap in r²SCAN+rVV10 was typically 35 to 45% narrower than by G₀W₀ in our tests."], "caution": "Some of these results are doubtful; see the notes after them.", "structure": {"cell": {"a": 5.93, "b": 8.041, "c": 14.474, "beta": 100.14}, "sites": [["C", "2a", 0.0313, -0.0039, 0.0459], ["C", "2a", -0.0173, 0.9707, 0.7144], ["C", "2a", -0.0034, 0.4042, 0.8755], ["C", "2a", 0.0042, 0.1294, 0.5185], ["C", "2a", 0.0072, 0.8018, 0.7628], ["C", "2a", 0.1422, 0.5, 0.0326], ["C", "2a", 0.2007, 0.3184, 0.8758], ["C", "2a", 0.2161, 0.0953, 0.592], ["C", "2a", 0.2419, 0.7335, 0.7499], ["C", "2a", 0.3191, 0.2567, 0.6356], ["C", "2a", 0.3466, 0.4132, 0.0339], ["C", "2a", 0.3746, 0.3239, 0.9539], ["C", "2a", 0.3949, 0.9888, 0.5527], ["C", "2a", 0.4252, 0.7389, 0.8382], ["C", "2a", 0.4377, 0.835, 0.6134], ["C", "2a", 0.4697, 0.9133, 0.8799], ["H", "2a", -0.0089, 0.813, 0.8365], ["H", "2a", 0.075, 0.5138, 0.5104], ["H", "2a", 0.0575, 0.2005, 0.4617], ["H", "2a", 0.1216, 0.7004, 0.4512], ["H", "2a", 0.1342, 0.2252, 0.2727], ["H", "2a", 0.1394, 0.8971, 0.1853], ["H", "2a", 0.1193, 0.5713, 0.094], ["H", "2a", 0.1885, 0.0645, 0.0448], ["H", "2a", 0.1916, 0.3256, 0.6661], ["H", "2a", 0.2233, 0.2458, 0.8151], ["H", "2a", 0.2301, 0.6071, 0.7219], ["H", "2a", 0.3108, 0.9628, 0.8979], ["H", "2a", 0.3344, 0.9529, 0.4799], ["H", "2a", 0.3722, 0.3329, 0.5808], ["H", "2a", 0.3702, 0.655, 0.8895], ["H", "2a", 0.4161, 0.1879, 0.1788], ["H", "2a", 0.4693, 0.2321, 0.6892], ["H", "2a", 0.4447, 0.5556, 0.4452], ["H", "2a", 0.4784, 0.4961, 0.1726], ["H", "2a", 0.4666, 0.7571, 0.0469], ["O", "2a", 0.1663, 0.5757, 0.283], ["O", "2a", 0.4275, 0.2211, 0.3929], ["N", "2a", 0.1581, 0.9843, 0.6666], ["N", "2a", 0.2985, 0.8441, 0.6769]], "relaxed_in": "r²SCAN+rVV10", "starting_structure": "a measured one from the Crystallography Open Database"}, "values": {"filled_shells": {"C 2p": {"electrons_per_atom": 2.8, "centre_eV": -5.14, "lower_mark_eV": -8.9, "upper_mark_eV": -2.0}, "H 1s": {"electrons_per_atom": 0.7, "centre_eV": -5.37, "lower_mark_eV": -9.3, "upper_mark_eV": -3.2}, "O 2p": {"electrons_per_atom": 4.7, "centre_eV": -3.39, "lower_mark_eV": -6.6, "upper_mark_eV": -0.8}, "N 2p": {"electrons_per_atom": 3.2, "centre_eV": -6.16, "lower_mark_eV": -11.0, "upper_mark_eV": -0.1}}, "shares_within_0.3_eV_of_the_valence_band_top_percent": {"N 2p": 53, "O 2p": 28, "C 2p": 12, "H 1s": 3, "the rest": 2}, "shares_within_0.3_eV_of_the_conduction_band_bottom_percent": {"C 2p": 88, "H 1s": 3, "the rest": 8}, "shares_of_the_highest_filled_state_percent": {"N 2p": 55, "O 2p": 28, "C 2p": 12, "H 1s": 3, "the rest": 2}, "shares_of_the_lowest_empty_state_percent": {"C 2p": 88, "H 1s": 3, "the rest": 9}}, "ground_state": {"method": "r²SCAN+rVV10", "program": "our DFT code", "energy_above_hull_meV_per_atom": 155, "magnetic_order": "none"}, "notes_on_the_results": {"notes": ["What a shell has below the lowest energy that is counted, as in the 2s bands of N, O and F, is left out, so its count can be short. That limit may run through a band here, so the marks and centres of N 2p may depend on it.", "The remaining notes are on the crystal's structure and ground state.", "Its volume ends 8% smaller than in the measured structure from which it began. The calculation leaves out thermal and zero-point expansion."]}, "run_times": {"this_property": ["Our DFT code, r²SCAN+rVV10 single point with density of states (80 atoms, 45 k-points, 280-point k-mesh for the density of states): 7.8 min on 16 vCPUs (Intel Xeon)."]}}